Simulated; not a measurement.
{"formula": "ZnMn4S8", "space_group": "F-43m", "property": "plasma frequency and Fermi velocity", "method": {"name": "r²SCAN", "program": "The DFT code and BoltzTraP2 26.3.1", "known_error": "In our tests on 28 metals, its plasma frequencies missed the measured ones by 13% in the median and were mostly too high, most of all in the magnets Fe and FeSn, at 1.7 and 2.6 times the measured."}, "notes": ["BoltzTraP2 interpolated the bands from 45 irreducible k-points. The sums over the Fermi surface are at 300 K, without spin–orbit coupling. The plasma frequency is Drude's, unscreened. All electrons are taken to have one mean free path λ, which isn't calculated. Correlations that make electrons heavier are left out.", "These are the figures of the magnetic order that is given, and can change much with that order.", "The remaining notes are on the crystal's structure and ground state.", "Without a U, r²SCAN can turn an insulating sulfide or selenide with moments into a metal, as r²SCAN did GaV₄S₈ in our tests, though most such metals had no gap in HSE06 either.", "r²SCAN can give a metal moments that are too large, or that the real one lacks, and can choose the wrong order."], "caution": "The crystal's structure or ground state is in some doubt; see the notes after the results.", "structure": {"cell": {"a": 9.895}, "sites": [["Zn", "4a", 0, 0, 0], ["Mn", "16e", 0.381, 0.381, 0.381], ["S", "16e", 0.1348, 0.1348, 0.1348], ["S", "16e", 0.619, 0.619, 0.619]], "relaxed_in": "r²SCAN", "starting_structure": "a calculated one from the Alexandria database"}, "values": {"plasma_frequency_eV": 2.13, "rms_fermi_velocity_1e5_m_per_s": 3.1, "resistivity_times_mean_free_path_1e-16_ohm_m2": 36.6, "spin_polarisation_of_current_percent": 100}, "ground_state": {"method": "r²SCAN", "program": "dft", "energy_above_hull_meV_per_atom": 32, "magnetic_order": "ferromagnetic"}, "notes_on_the_results": {"notes": ["The mean plasma frequency is 2.13 eV for the majority spin and 0.00 eV for the minority spin, which add in squares. In these sums the two spins have 0.34 and 0.00 states per eV and atom. With one relaxation time, the current's spin polarisation is 100%, in favour of the majority spin.", "The remaining notes are on the crystal's structure and ground state.", "Learned potentials relaxed some other structures of this formula and put them higher, and DFT didn't calculate them, so one may still be lower."]}, "run_times": {"this_property": ["r²SCAN single point with band energies, 3 runs (13 atoms, 432 k-points, spin-polarised): from 13 s (bands at 20 k-points) to 68 s (bands at 320 k-points) on 16 vCPUs (AMD EPYC), summing to 99 s.", "BoltzTraP2, band interpolation and Boltzmann transport, 2 runs (13 atoms, 9 bands): 3 s (20 irreducible k-points) and 6 s (45 irreducible k-points) on 4 vCPUs (Intel Xeon).", "Together these used 27 vCPU-minutes."]}}